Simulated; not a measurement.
{"formula": "Nb3Fe8Zn", "space_group": "R3m", "property": "orbital make-up of the electronic states", "method": {"name": "r²SCAN, with Löwdin's projections of the states", "program": "our DFT code", "known_error": "In our tests on 61 crystals, our DFT code and VASP agreed within 0.05 eV on a centre and 1 point on a share nine times in ten, but another choice of orbitals often changes a share by 10 to 60% of itself, and typically moves a centre by 0.1 eV, or by 0.3 for an early metal's d and 0.7 for a metal's p."}, "notes": ["Our DFT code projects the states on free atoms' orbitals, made orthogonal by Löwdin's method, and our own script averages over energy, so counts and shares are approximate.", "A shell's centre is the mean energy of the middle 80% of its filled states, over all its element's atoms, and its marks are the means around their 10% and 90% points. Its count includes its share of the bonds, so a formally empty shell has one too.", "In our tests against measurement (in arXiv:1505.05245 and arXiv:2007.11150), r²SCAN put the d states of Zn and Cd 1.6 to 3.2 eV too high.", "Energies are from the Fermi level, and states are counted down to −12 eV, or −17 for Nb 4d and Zn 3d. A shell may have gaps between its marks, so its centre is a mean and needn't be a level. Weight in a distant band can pull a mark far out, and the centre too.", "Densities of states are of both spins, and are converged to about 5%, except beside narrow peaks and in dips. Those at the Fermi level are averaged over about 0.1 eV, so beside a steep edge they take in its tail.", "The rest of the states lies in shells that aren't named, such as most elements' outer s, or in no orbital, as between the atoms. Most metals' empty p shells aren't projected on, so their neighbours' counts and shares take in part of that weight.", "The remaining notes are on the crystal's structure and ground state.", "r²SCAN puts the magnetic metals Cr, Fe and Co too low in energy beside many of their compounds, so one that has been made can seem unstable, most of all where that element is among its competing phases.", "r²SCAN can give a metal moments that are too large, or that the real one lacks, and can choose the wrong order."], "structure": {"cell": {"a": 4.826, "c": 23.717}, "sites": [["Nb", "3a", 0, 0, 0], ["Nb", "3a", 0, 0, 0.127], ["Nb", "3a", 0, 0, 0.5056], ["Fe", "3a", 0, 0, 0.3146], ["Fe", "3a", 0, 0, 0.8145], ["Fe", "9b", 0.1666, 0.8334, 0.3976], ["Fe", "9b", 0.1675, 0.8325, 0.8984], ["Zn", "3a", 0, 0, 0.6282]], "relaxed_in": "r²SCAN", "starting_structure": "a calculated one from the Alexandria database"}, "values": {"filled_shells": {"Nb 4d": {"electrons_per_atom": 4.4, "centre_eV": -2.53, "lower_mark_eV": -4.8, "upper_mark_eV": -0.5}, "Fe 3d": {"electrons_per_atom": 6.8, "centre_eV": -2.58, "lower_mark_eV": -4.5, "upper_mark_eV": -0.9}, "Zn 3d": {"electrons_per_atom": 9.9, "centre_eV": -7.24, "lower_mark_eV": -7.3, "upper_mark_eV": -7.0}}, "states_at_the_fermi_level_per_eV_per_atom": 0.82, "mean_states_per_eV_per_atom_in_ranges_from_the_fermi_level": {"−1.5 to 0 eV": 1.0, "−0.3 to 0 eV": 0.67, "0 to 0.3 eV": 0.78, "0 to 1.5 eV": 0.85}, "shares_at_the_fermi_level_percent": {"Fe 3d": 52, "Nb 4d": 38, "the rest": 11}, "states_at_the_fermi_level_per_eV_per_atom_of_its_element": {"Nb 4d": 1.23, "Fe 3d": 0.63, "Zn 3d": 0.015}}, "ground_state": {"method": "r²SCAN", "program": "our DFT code", "energy_above_hull_meV_per_atom": 39, "magnetic_order": "ferrimagnetic"}, "notes_on_the_results": {"notes": ["Within 1.5 eV of the Fermi level the density of states, per eV and atom and averaged over about 0.1 eV, is highest (1.69) at the lower end of that range. Within 1.5 eV of the Fermi level it is lowest (0.53) at −0.25 eV."]}, "run_times": {"this_property": ["Our DFT code, r²SCAN single point with density of states (12 atoms, 9×9×9 k-mesh, 16×16×16 k-mesh for the density of states, spin-polarised): 3.1 min on 16 vCPUs (AMD EPYC)."]}}